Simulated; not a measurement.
{"formula": "CrFeZn2", "space_group": "P4mm", "property": "magnetic ground state among collinear orders", "method": {"name": "r²SCAN", "program": "dft", "known_error": "On metals of V to Ni other than oxides and halides in our tests, it told rightly whether a magnet has a net moment or is an antiferromagnet in 82 of 96, made strong magnets' net moments 14% too large on average, and gave moments to 13 of 22 that have no magnetic order. Its competing phases and elements may have used any of our builds. Put on one zero, their energies agreed within 0.13 meV per atom in nine of ten, but about one magnetic run in fifty ended in another state."}, "notes": ["The moments are spins alone, and a site's is that within a sphere whose radius is about 0.4 of its atom's shortest bond.", "A label such as Zn1 counts that element's sites, in the structure's order.", "Moments that are too large can reverse the polarisation's sign, as they do in iron.", "r²SCAN puts the magnetic metals Cr, Fe and Co too low in energy beside many of their compounds, so one that has been made can seem unstable, most of all where that element is among its competing phases.", "In our tests r²SCAN made most magnetic metals' net moments too large, a few by over half. A weak moment can be several times too large, and even a large one may not be real."], "caution": "Some of these results are doubtful; see the notes after them.", "values": {"magnetic_order": "ferrimagnetic", "kind_of_order_is_decided_in_this_method": true, "net_moment_μB_per_formula_unit": 2.69, "magnetisation_T": 0.59, "site_moments_μB": {"Cr": [3.0, -3.0], "Fe": 2.85, "Zn1": -0.04}, "spin_polarisation_at_fermi_level_percent": -33, "list_of_orders": [{"order": "the ground state's order (spins opposed in half of the Cr–Fe pairs at 2.57 Å, all of the Cr–Cr pairs at 2.73 Å, none of the Fe–Fe pairs at 2.73 Å and half of the Cr–Fe pairs at 5.84 Å)", "energy_meV_per_magnetic_atom": -228}, {"order": "Cr opposed to Fe (spins opposed in all of the Cr–Fe pairs at 2.57 Å, none of the Cr–Cr pairs at 2.73 Å, none of the Fe–Fe pairs at 2.73 Å and all of the Cr–Fe pairs at 5.84 Å)", "energy_meV_per_magnetic_atom": -227}, {"order": "spins opposed in all of the Cr–Fe pairs at 2.57 Å, none of the Cr–Cr pairs at 2.73 Å, none of the Fe–Fe pairs at 2.73 Å and none of the Cr–Fe pairs at 5.84 Å", "energy_meV_per_magnetic_atom": -226}, {"order": "parallel spins", "energy_meV_per_magnetic_atom": 0}]}, "structure": {"cell": {"a": 2.574, "c": 8.067}, "sites": [["Cr", "1a", 0, 0, 0], ["Fe", "1b", 0.5, 0.5, 0.2544], ["Zn", "1a", 0, 0, 0.4911], ["Zn", "1b", 0.5, 0.5, 0.7465]], "relaxed_in": "r²SCAN", "starting_structure": "a calculated one from the Alexandria database"}, "ground_state": {"method": "r²SCAN", "program": "dft", "energy_above_hull_meV_per_atom": 152}, "notes_on_the_results": {"notes": ["By their coarse meshes of k-points, the list's energies can be several meV off.", "The polarisation is averaged over about 0.1 eV, and is negative since it favours the minority spin.", "The crystal's relaxation moved far from the starting structure.", "Spins are opposed in all of the Cr–Cr pairs at 2.57 Å and in none of the Fe–Fe pairs at 2.57 Å.", "This is the lowest state found from 32 collinear starts. The list's distances and energies, per Cr or Fe atom, are from rougher runs with fewer k-points, on one structure from earlier in the search, far from the final one. With the two compared states relaxed and with the full k-points, this state lies 302 meV per Cr or Fe atom below parallel spins. The list leaves out further states, from −209 up.", "Parallel spins gain 83 meV per Cr or Fe atom over the state without moments, to which they first led, when they are relaxed from the opposed order's symmetrised structure and larger moments. That shifts atoms by up to 0.18 Å, and the gain includes any tilts or other moves that come with it. The comparison of the orders is with that state.", "In its magnetic order, a distortion shifts atoms by up to 0.01 Å, which is averaged out in the structure that is given.", "Parallel spins lie much closer to this order in the list than the final runs imply. So the final difference may be too large for a coupling of the spins."]}}